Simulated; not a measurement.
{"formula": "C20H26N4O6", "space_group": "P-1", "property": "relaxed structure and formation energy", "method": {"name": "r²SCAN+rVV10", "program": "dft", "known_error": "On molecular and organic crystals with hydrogen in our tests, none with a Hubbard U, it put 14 formation energies 0.1 eV per atom below their measured enthalpies, and made volumes 5% too small, on average. Its competing phases and elements may have used any of our builds. Put on one zero, their energies agreed within 0.13 meV per atom in nine of ten, but about one magnetic run in fifty ended in another state."}, "notes": ["The hull is built from a list of measured and predicted phases of these elements, in the same method. Most of those were relaxed by a learned potential and then loosely by DFT, which in a few left the potential's cell as it was.", "The formation energy leaves out zero-point energy, which matters with so much hydrogen, and in our tests those of compounds rich in N–H bonds lay 0.06 to 0.19 eV per atom below their measured enthalpies.", "The cohesive energy is relative to free atoms, and not to free molecules.", "An organic compound can lie far above the hull and still keep, since its bonds change only over high barriers.", "The groups are judged by their atoms' distances, and leave out bonds to metals.", "A label such as C1 counts that element's sites, in the structure's order.", "The formation energy is relative to graphite, H₂ molecules, O₂ molecules and N₂ molecules.", "Our list of phases has no other structure of this formula, so none was compared.", "In a crystal of molecules, the gap in r²SCAN+rVV10 was typically 35 to 45% narrower than by G₀W₀ in our tests."], "values": {"formation_energy_eV_per_atom": -0.326, "energy_above_hull_meV_per_atom": 137, "cohesive_energy_eV_per_atom": 4.81, "band_gap_eV": 3.5, "gap_is_direct": false, "least_direct_gap_eV": 3.61, "density_g_per_cm3": 1.42, "volume_Å3_per_atom": 8.73, "magnetic_order": "none", "covalent_groups_of_non_metals_per_formula_unit": {"C7H10N": 2, "C6H6N2O6": 1}, "dimensions_of_bonding": 0, "is_polar": false, "nearest_neighbours_Å": {"H–N": 1.02, "C–H": 1.08, "C–O": 1.23, "C–C": 1.39}, "neighbours": {"C1": "3 C (1 at 1.39, 1 at 1.40 and 1 at 1.50 Å)", "C2, C3, C5, C6 and C7": "1 H at 1.08 to 1.09 Å and 2 C at 1.39 to 1.40 Å (C–C–C 119 to 121°)", "C4 and C8": "2 H at 1.09 Å (107 to 108° apart), 1 N at 1.44 to 1.48 Å and 1 C at 1.50 to 1.54 Å (N–C–C 112 to 114°)", "C9": "2 O at 1.25 and 1.26 Å (125° apart) and 1 C at 1.54 Å", "C10": "1 O at 1.23 Å, 1 N at 1.33 Å (O–C–N 123°) and 1 C at 1.53 Å", "H1 and H8": "1 N at 1.04 Å, facing 1 O at 1.76 to 1.77 Å (N–H···O 163 to 171°)", "H2, H3, H4, H5, H9, H10, H11, H12 and H13": "1 C at 1.08 to 1.09 Å", "H6 and H7": "1 N at 1.02 to 1.05 Å, facing 1 O at 1.72 to 1.74 Å (N–H···O 161 to 171°)", "O1, O2 and O3": "1 C at 1.23 to 1.26 Å", "N1": "3 H (2 at 1.04 and 1 at 1.05 Å) and 1 C at 1.48 Å", "N2": "1 H at 1.02 Å and 2 C at 1.33 and 1.44 Å (C–N–C 119°)"}, "lowest_mixture_of_other_formulas": [{"formula": "NH3·H2O", "space_group": "Pbca", "share_of_atoms": 0.5, "formation_energy_eV_per_atom": -0.675}, {"formula": "C", "share_of_atoms": 0.348}, {"formula": "H2O", "space_group": "R-3", "share_of_atoms": 0.107, "formation_energy_eV_per_atom": -1.067, "structure_is_from": "the Materials Project"}, {"formula": "CH4", "space_group": "I-43m", "share_of_atoms": 0.045, "formation_energy_eV_per_atom": -0.258, "structure_is_from": "the Materials Project"}], "energy_above_that_mixture_meV_per_atom": 137}, "structure": {"cell": {"a": 4.867, "b": 9.964, "c": 10.482, "alpha": 89.85, "beta": 74.47, "gamma": 86.27}, "sites": [["C", "2i", 0.0089, 0.2576, 0.2845], ["C", "2i", 0.0721, 0.1391, 0.3455], ["C", "2i", 0.0978, 0.3781, 0.3218], ["C", "2i", 0.1598, 0.7525, 0.8155], ["C", "2i", 0.2168, 0.1411, 0.443], ["C", "2i", 0.2437, 0.3799, 0.4194], ["C", "2i", 0.302, 0.2621, 0.4811], ["C", "2i", 0.2908, 0.784, 0.2043], ["C", "2i", 0.4754, 0.329, 0.8481], ["C", "2i", 0.4856, 0.0497, 0.9463], ["H", "2i", 0.0407, 0.3817, 0.046], ["H", "2i", 0.0052, 0.0449, 0.3158], ["H", "2i", 0.0513, 0.4723, 0.2773], ["H", "2i", 0.0703, 0.8362, 0.8839], ["H", "2i", 0.0828, 0.7404, 0.2334], ["H", "2i", 0.0993, 0.9089, 0.0794], ["H", "2i", 0.2383, 0.542, 0.837], ["H", "2i", 0.3076, 0.6385, 0.953], ["H", "2i", 0.2635, 0.0478, 0.4889], ["H", "2i", 0.3117, 0.4747, 0.4465], ["H", "2i", 0.3806, 0.7725, 0.7663], ["H", "2i", 0.3297, 0.8286, 0.2925], ["H", "2i", 0.4119, 0.2658, 0.5582], ["O", "2i", 0.2623, 0.0666, 0.9119], ["O", "2i", 0.369, 0.3877, 0.7652], ["O", "2i", 0.4109, 0.357, 0.9706], ["N", "2i", 0.1656, 0.6298, 0.8949], ["N", "2i", 0.283, 0.8847, 0.1059]], "relaxed_in": "r²SCAN+rVV10", "before_relaxation": {"source": "a measured one from the Crystallography Open Database", "space_group": "P-1", "cell": {"a": 4.919, "b": 10.294, "c": 10.765, "alpha": 88.51, "beta": 76.91, "gamma": 85.01}, "sites": [["C", "2i", 0.0072, 0.2599, 0.2907], ["C", "2i", 0.0785, 0.1437, 0.3481], ["C", "2i", 0.0887, 0.3748, 0.3287], ["C", "2i", 0.1655, 0.746, 0.8083], ["C", "2i", 0.2236, 0.1453, 0.4457], ["C", "2i", 0.2325, 0.3736, 0.4256], ["C", "2i", 0.2967, 0.2593, 0.4854], ["C", "2i", 0.3241, 0.7839, 0.1966], ["C", "2i", 0.4586, 0.328, 0.8575], ["C", "2i", 0.4759, 0.0503, 0.9495], ["H", "2i", 0.0207, 0.3725, 0.0604], ["H", "2i", 0.0302, 0.0652, 0.3218], ["H", "2i", 0.047, 0.453, 0.2892], ["H", "2i", 0.1004, 0.8235, 0.8594], ["H", "2i", 0.1429, 0.7496, 0.2265], ["H", "2i", 0.145, 0.9054, 0.0812], ["H", "2i", 0.2049, 0.5592, 0.8475], ["H", "2i", 0.2687, 0.6379, 0.9457], ["H", "2i", 0.2709, 0.0673, 0.4842], ["H", "2i", 0.2863, 0.4515, 0.4506], ["H", "2i", 0.359, 0.7542, 0.7651], ["H", "2i", 0.3755, 0.8209, 0.2692], ["H", "2i", 0.3887, 0.2597, 0.5519], ["O", "2i", 0.2492, 0.07, 0.9194], ["O", "2i", 0.3424, 0.3904, 0.7797], ["O", "2i", 0.4143, 0.3525, 0.9744], ["N", "2i", 0.1534, 0.6313, 0.8938], ["N", "2i", 0.3016, 0.8861, 0.1028]]}}, "measured": ["Measured at an unlisted temperature: a = 4.919 Å, b = 10.294 Å, c = 10.765 Å, α = 88.51°, β = 76.91° and γ = 85.01° (Journal of the American Chemical Society, 2009; COD 4103761). The relaxed volume is 7.6% smaller. In the measured cell, the relaxed fractional coordinates put every atom but H within 0.19 Å of its measured place, and every H within 0.32 Å. A measured place of H is often rough, above all where it was found with X-rays, which hardly see H and put it too near the atom that it is bonded to."], "notes_on_the_results": {"notes": ["DFT reaches this structure both by itself and after a learned potential has taken the relaxation's first steps. No distortion of lower symmetry was looked for, except any that an order of spins or orbitals brings, so the crystal may be unstable against one.", "Its volume ends 8% smaller than in the measured structure from which it began. The calculation leaves out thermal and zero-point expansion.", "The strongest bonds, judged by their lengths, form separate C₆H₆O₆N₂ and C₇H₁₀N groups, and the shortest contact between those is H–O at 1.72 Å. Between atoms other than H it is O–N at 2.72 Å.", "No moments survive from a start with parallel spins.", "The band gap is indirect, from the zone-boundary point k = (0.5, 0, 0.5) to the zone-boundary point k = (0, 0, 0.5). The least direct gap lies at the zone-boundary point k = (0, 0.5, −0.5). Here k is in the reciprocal axes of the conventional cell."]}, "run_times": {"relaxation_and_ground_state": ["The learned potential PET-MAD, first guess at the structure, which DFT may not use (56 atoms): 25 s on 4 vCPUs (Intel Xeon).", "r²SCAN+rVV10 single point, 2 runs (56 atoms, 20 k-points, spin-polarised): 9 to 11 s each on 16 vCPUs (AMD EPYC).", "r²SCAN+rVV10 relaxation, 5 runs (56 atoms): from 7 s (20 k-points, 2 steps) to 24 s (20 k-points, 13 steps) on 16 vCPUs (AMD EPYC), summing to 79 s.", "r²SCAN+rVV10 single point with band energies, 2 runs (56 atoms, 20 k-points): 12 s (bands at 44 k-points) and 18 s (bands at 88 k-points) on 16 vCPUs (AMD EPYC).", "Together these used 36 vCPU-minutes."]}}